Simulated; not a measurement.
{"formula": "Zr3Fe5Co3Al", "space_group": "R3m", "property": "plasma frequency and Fermi velocity", "method": {"name": "r²SCAN", "program": "The DFT code and BoltzTraP2 26.3.1", "known_error": "In our tests on 28 metals, its plasma frequencies missed the measured ones by 13% in the median and were mostly too high, most of all in the magnets Fe and FeSn, at 1.7 and 2.6 times the measured."}, "notes": ["BoltzTraP2 interpolated the bands from 132 irreducible k-points. The sums over the Fermi surface are at 300 K, without spin–orbit coupling. The plasma frequency is Drude's, unscreened. All electrons are taken to have one mean free path λ, which isn't calculated. Correlations that make electrons heavier are left out.", "These are the figures of the magnetic order that is given, and can change much with that order.", "The remaining notes are on the crystal's structure and ground state.", "r²SCAN puts the magnetic metals Cr, Fe and Co too low in energy beside many of their compounds, so one that has been made can seem unstable, most of all where that element is among its competing phases.", "r²SCAN can give a metal moments that are too large, or that the real one lacks, and can choose the wrong order."], "structure": {"cell": {"a": 4.929, "c": 23.99}, "sites": [["Zr", "3a", 0, 0, 0], ["Zr", "3a", 0, 0, 0.125], ["Zr", "3a", 0, 0, 0.5052], ["Fe", "3a", 0, 0, 0.3154], ["Fe", "3a", 0, 0, 0.8126], ["Fe", "9b", 0.1666, 0.8334, 0.8983], ["Co", "9b", 0.168, 0.832, 0.3964], ["Al", "3a", 0, 0, 0.628]], "relaxed_in": "r²SCAN", "starting_structure": "a calculated one, made by putting other elements into a structure from the Materials Project or the Crystallography Open Database and relaxing it with the learned potential PET-OMat"}, "values": {"plasma_frequency_eV": 2.62, "rms_fermi_velocity_1e5_m_per_s": 2.26, "resistivity_times_mean_free_path_1e-16_ohm_m2": 19.6, "lowest_plasma_frequency_eV": 2.61, "highest_plasma_frequency_eV": 2.65, "resistivity_times_mean_free_path_along_best_axis_1e-16_ohm_m2": 19.6, "resistivity_times_mean_free_path_along_worst_axis_1e-16_ohm_m2": 19.6, "spin_polarisation_of_current_percent": 59}, "ground_state": {"method": "r²SCAN", "program": "dft", "energy_above_hull_meV_per_atom": 84, "magnetic_order": "ferrimagnetic"}, "notes_on_the_results": {"notes": ["The plasma frequency is 2.61 eV in the ab plane and 2.65 along c, with a root mean square of 2.62.", "The mean plasma frequency is 2.34 eV for the majority spin and 1.19 eV for the minority spin, which add in squares. In these sums the two spins have 0.25 and 0.48 states per eV and atom, with root-mean-square velocities of 3.44 and 1.26 × 10⁵ m/s. With one relaxation time, the current's spin polarisation is 59%, in favour of the majority spin."]}, "run_times": {"this_property": ["r²SCAN single point with band energies, 3 runs (12 atoms, 784 k-points, spin-polarised): from 36 s (bands at 58 k-points) to 84 s (bands at 320 k-points) on 16 vCPUs (AMD EPYC), summing to 2.7 min.", "BoltzTraP2, band interpolation and Boltzmann transport, 2 runs (12 atoms, 13 bands): 5 s (58 irreducible k-points) and 6 s (132 irreducible k-points) on 4 vCPUs (AMD EPYC).", "Together these used 44 vCPU-minutes."]}}